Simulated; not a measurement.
{"formula": "TmPO4", "space_group": "I4_1/amd", "property": "the elastic constants, and the bulk, shear and Young's moduli", "method": {"name": "small strains, starting from the crystal as relaxed in r²SCAN", "program": "VASP 6.6.1", "run_in": "r²SCAN", "as_run": ["VASP strained the relaxed crystal, in r²SCAN."], "in_general": "The cell is strained slightly along each independent direction, its atoms are relaxed, and the elastic constants are read from the stresses, in the ground state's own method and magnetic order. The moduli are Hill's means for a dense polycrystal at 0 K. They say how a perfect crystal gives at first, and nothing of when it yields or breaks. Our DFT code, VASP or ABINIT gives the forces and stresses, and our own scripts fit the constants to them. Outside our DFT code they also relax the atoms, and they correct VASP's stress for its cutoff.", "caveats": ["Our PAW files hold the 4f electrons of Tm in the core, as those of a trivalent ion, so its 4f moments and levels are left out unless a method treats that shell by name."]}, "notes": ["VASP strained the relaxed crystal, in r²SCAN."], "caution": "Some of these results are doubtful; see the notes after them.", "values": {"bulk_modulus_in_GPa": 166, "shear_modulus_in_GPa": 76, "Young's_modulus_in_GPa": 197}, "structure": {"origin_choice": 2, "cell": {"a": 6.802, "c": 5.947}, "sites": [["Tm", "4a", 0, 0.75, 0.125], ["P", "4b", 0, 0.25, 0.375], ["O", "16h", 0, 0.0736, 0.213]], "relaxed_in": "r²SCAN", "starting_structure": "a measured one from the Crystallography Open Database"}, "notes_on_the_results": {"notes": ["Elastic constants in GPa (atoms relaxed under strains of about 1%, x along a and y in the plane of a and b): C₁₁ = 309, C₁₂ = 35.4, C₁₃ = 110, C₃₃ = 406, C₄₄ = 87.4, C₆₆ = 23.1.", "A polycrystal, by Hill's mean: bulk modulus 166 GPa, shear modulus 75.8 GPa, Young's modulus 197 GPa, Poisson's ratio 0.30. The crystal is so anisotropic that the mean is only a rough guide, since Reuss's and Voigt's bounds put the shear modulus between 60.7 and 90.8 GPa."]}, "run_times": {"this_calculation": ["The learned potential PET-OMat, finite-difference Hessian to precondition DFT's relaxation, 4 runs (12 atoms): 9 to 12 s each on 4 vCPUs (Intel Xeon), summing to 41 s.", "VASP, r²SCAN relaxation in a fixed cell for the elastic constants, 4 runs (12 atoms, 5×5×5 k-mesh, 3 steps): 1.9 to 3.8 min each on 16 vCPUs, summing to 11 min.", "Together these used 2.9 vCPU-hours."]}}